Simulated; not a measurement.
{"formula": "CrMnFe2", "space_group": "F-43m", "property": "magnetic moments under pressure", "method": {"name": "r²SCAN, from cells of slightly less and more volume with the shape and atoms relaxed, at 0 K", "program": "dft", "known_error": "In our tests of r²SCAN on three strongly magnetic metals, the net moment's fall with pressure was within 12% of the measured one in two of them, but three times too small in YFe₂, and in 29 crystals whose d ln m/d ln V was 1 or more, another meta-GGA found no magnetic order in half, and typically differed by a factor of two in the rest."}, "notes": ["r²SCAN can give V, Cr or Mn moments that are too large, or that the real metal lacks, and may then make it far too soft. In one test, on ten metals in which a third or more of the atoms were of those elements and had at least 1 μB, three bulk moduli were 24 to 43% below the measured ones, and the rest within 18%.", "The remaining notes are on the crystal's structure and ground state.", "r²SCAN puts the magnetic metals Cr, Fe and Co too low in energy beside many of their compounds, so one that has been made can seem unstable, most of all where that element is among its competing phases.", "r²SCAN can give a metal moments that are too large, or that the real one lacks, and can choose the wrong order."], "structure": {"cell": {"a": 5.83}, "sites": [["Cr", "4a", 0, 0, 0], ["Mn", "4c", 0.25, 0.25, 0.25], ["Fe", "4b", 0.5, 0.5, 0.5], ["Fe", "4d", 0.75, 0.75, 0.75]], "relaxed_in": "r²SCAN", "starting_structure": "a calculated one from the Open Quantum Materials Database"}, "values": {"log_moment_slope_with_log_volume": 1.02, "hydrostatic_bulk_modulus_GPa": 118}, "ground_state": {"method": "r²SCAN", "program": "dft", "energy_above_hull_meV_per_atom": 77, "magnetic_order": "ferrimagnetic"}, "notes_on_the_results": {"notes": ["With 2% less and more volume (steps of 0.02 in ln V), and the shape and atoms relaxed, in the same magnetic order, the pressure changes by +2.46 and −2.28 GPa, which is a bulk modulus of 118 GPa.", "The integral of the spin density's size, which is 2.95 μB per atom, changes by −2.09% when squeezed and by +1.98% when stretched, so d ln m/d ln V is 1.02. The net moment changes by −0.016 and +0.014 μB per formula unit."]}, "run_times": {"this_property": ["r²SCAN relaxation in a fixed cell, 3 runs (4 atoms, 16×16×16 k-mesh, spin-polarised, 1 step): 10 to 11 s each on 16 vCPUs (AMD EPYC), summing to 32 s."]}}